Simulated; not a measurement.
{"formula": "LiGdSe2", "space_group": "R-3m", "property": "lattice thermal conductivity", "of": {"temperature_K": 600}, "method": {"name": "the phonons' Boltzmann equation with three-phonon, four-phonon and isotope scattering but none by spins, and wave-like tunnelling between branches, on forces from r²SCAN", "program": "The DFT code, phono3py 4.13 and FourPhonon 1.3, with our own scripts for the force constants", "known_error": "In our tests near 300 K, some in PBEsol, crystals that were too anharmonic for this method or had imaginary modes came out at 0.3 to 4 times the measured value."}, "notes": ["The crystal is taken as perfectly ordered, and any mixing of its elements on one kind of site, as in a solid solution, would usually lower the conductivity, and greatly if their masses differ widely.", "Wavevectors q are in the reciprocal axes of the conventional cell.", "The remaining notes are on the crystal's structure and ground state.", "The gap in r²SCAN is typically 20 to 30% too narrow, by our tests.", "r²SCAN can choose the wrong magnetic order, or give one to a crystal that really has none."], "caution": "Some of these results are doubtful; see the notes after them.", "structure": {"cell": {"a": 4.107, "c": 19.494}, "sites": [["Li", "3a", 0, 0, 0], ["Gd", "3b", 0, 0, 0.5], ["Se", "6c", 0, 0, 0.2511]], "relaxed_in": "r²SCAN", "starting_structure": "a calculated one from the Materials Project"}, "values": {"conductivity_W_per_m_K": null}, "ground_state": {"method": "r²SCAN", "program": "dft", "energy_above_hull_meV_per_atom": 0, "magnetic_order": "antiferromagnetic"}, "notes_on_the_results": {"notes": ["The conductivity isn't settled, since at 600 K the calculated widths of its phonons are on average 42.9% of their frequencies, counting none as over 100%, and we trust this perturbation theory only up to 8%. Without four-phonon scattering, whose calculated rates are unsure once they are so high, the mean width would be 7.4%. The fitted force constants give no imaginary phonon.", "The solution itself came to 0.67 W/(m K), as a mean over directions. That and the figures below may be far off, and count as no values. In our tests, crystals that were too anharmonic mostly came out at 0.4 to 0.9 times their measured conductivities, but CuI at 4 times. The force constants were fitted to the forces in 40 randomly displaced supercells, with Born charges found by perturbation theory with PBEsol, on the crystal as relaxed in that.", "By direction, the solution came to 0.81 W/(m K) in the plane of a and b, and 0.40 along c.", "The forces are those of the antiferromagnetic state that was calculated, at 0 K. Its spins then have less symmetry than the crystal, so the fit averages the force constants over their domains, and misses the harmonic forces by 1.1%. Heat that the spins carry is left out, and so is their scattering of phonons. That scattering would lower the lattice's part, above all where the spins are disordered. In our test at 300 K, MnF₂, MnO and MnTe, and NiO and Fe₂O₃ with a U, came out at 0.7 to 1.4 times their measured conductivities, but Cr₂O₃ at 3.4 times.", "The heat capacity is 1.73 MJ/(m³ K). In displacements as large as classical thermal motion's, the cubic forces are 29% of the harmonic ones. The strongest bonds set that figure, which says little of a loosely held atom. Over all the modes, most of which carry little heat, the phonons' widths are on average 42.9% of their frequencies, and would be 7.4% without four-phonon scattering. Four-phonon collisions make 33% of the scattering of those that carry the heat.", "Half of the heat is carried by phonons below 52 cm⁻¹, and nine tenths below 91, in a spectrum that reaches 297. Half is carried by free paths of over 3.5 nm, in modes that hold 2.2% of the heat capacity. Half is carried by phonons that are faster than 2.0 km/s, and half by those that live longer than 1.7 ps. These medians follow whichever modes still carry the heat, so more scattering can raise them. Those figures are of the mean over directions. In the worst one, half of the heat is carried by modes that hold 0.28% of the heat capacity, and the carriers' velocities have a median component that way of 1.5 km/s, and their lifetimes a median of 3.5 ps. In the best, those are 1.5%, 1.6 km/s and 1.6 ps.", "By frequency, in steps of 20 cm⁻¹ from zero, the shares of the heat are 14, 21, 26, 21, 11, 1 and 1%, with 4% above 140. By branch, counted from the lowest at each wavevector, the first 6 carry 14, 44, 36, 0, 1 and 0%, and the other 6 together 4%.", "These are the 8 modes with the largest shares of the heat on this mesh of 3,249 wavevectors, each with its number of equivalent wavevectors, its frequency, speed and lifetime, and their joint share: branch 3 at q = (1/19, 0, 0), ×6, 20 cm⁻¹, 4.0 km/s, 11 ps, 4.5%; branch 1 at q = (1/19, 0, 1/3), ×6, 16 cm⁻¹, 2.1 km/s, 18 ps, 2.1%; branch 2 at q = (1/19, 0, 0), ×6, 12 cm⁻¹, 2.4 km/s, 12 ps, 1.9%; branch 2 at q = (0, 1/19, 1/3), ×6, 16 cm⁻¹, 2.2 km/s, 12 ps, 1.5%; branch 2 at q = (2/19, 0, 1/3), ×6, 26 cm⁻¹, 2.2 km/s, 16 ps, 1.5%; branch 2 at q = (1/19, 0, 1/3), ×6, 17 cm⁻¹, 2.2 km/s, 12 ps, 1.5%; branch 2 at q = (1/19, 1/19, 2/3), ×12, 31 cm⁻¹, 2.0 km/s, 9.4 ps, 1.4%; branch 2 at q = (1/19, 1/19, 0), ×6, 21 cm⁻¹, 2.4 km/s, 10 ps, 1.3%. The modes nearest Γ also stand for the longer waves that the mesh misses, so their shares, and those of the lowest frequencies, depend on the mesh. The four-phonon rates are sampled at random, so the lifetime and share of a mode that is scattered mostly that way can be far off.", "It would be 54% higher without four-phonon scattering, the same with one isotope of each element, and the same by relaxation times. Tunnelling between modes gives 25% of it, or 0.17 W/(m K), which is left out of the shares of the heat above. Our own correction for the longest sound waves, which phono3py's mesh samples poorly, gives 5% of the conductivity. In grains of 100 nm, whose walls scatter every phonon, it is 0.63 W/(m K), or 94% as much. That includes 0.17 W/(m K) of tunnelling, which was calculated again with the walls' scattering added to the modes' widths. Of the heat in those grains, tunnelling aside, half is carried below 54 cm⁻¹ and nine tenths below 93, and the lowest three branches carry 94%. With tunnelling, the conductivity within such a grain is 0.76 W/(m K) along a, 0.76 along b and 0.37 along c. Tunnelling isn't calculated again for the mean values without four-phonon scattering and with one isotope of each element, but is held at 0.17 W/(m K).", "By the fitted force constants, the lowest optical mode at Γ is 117 cm⁻¹, moving the atoms mostly perpendicular to c, with 45% of its kinetic energy on Gd, 33% on Se and 22% on Li; and the lowest mode of the waves that double the cell, at q = (0, 0, 3/2), is 31 cm⁻¹, moving the atoms mostly perpendicular to c, with 57% of its kinetic energy on Gd and 43% on Se. Under 40 cm⁻¹ the fit can be off by tens of cm⁻¹, and can hide a weak instability. A mode can be low because its atoms are heavy, so these shares needn't show which atom is held most loosely.", "At 600 K its phonons are strongly damped. Heat then also shifts their frequencies, which is left out, and can change the value by a third or more.", "A separate calculation of its harmonic spectrum, by frozen waves, found no imaginary mode at its own wavevectors.", "The remaining notes are on the crystal's structure and ground state.", "Learned potentials relaxed some other structures of this formula and put them higher, and DFT didn't calculate them, so one may still be lower."]}, "run_times": {"this_property": ["Drawing of randomly displaced supercells: 1 s on 4 vCPUs (AMD EPYC).", "r²SCAN single point, 44 runs (spin-polarised): from 21 s (48 atoms, 4 k-points) to 2.8 min (80 atoms, 12 k-points) on 16 vCPUs (AMD EPYC), summing to 50 min.", "PBEsol single point (16 atoms, 30 k-points, spin-polarised): 13 s on 4 vCPUs (AMD EPYC).", "PBEsol single point (16 atoms, 120 k-points, spin-polarised): 13 s on 16 vCPUs (AMD EPYC).", "PBEsol relaxation (16 atoms, 30 k-points, spin-polarised, 6 steps): 13 s on 16 vCPUs (AMD EPYC).", "PBEsol single point with band energies, 4 runs (16 atoms, 120 k-points, spin-polarised): from 13 s (bands at 15 k-points) to 29 s (bands at 77 k-points) on 16 vCPUs (AMD EPYC), summing to 73 s.", "PBEsol DFPT permittivity and Born charges with their ground state (16 atoms, 72 k-points, 288-point k-mesh for the field's response in a reduced basis, spin-polarised): 8.0 min on 16 vCPUs (AMD EPYC).", "phono3py and FourPhonon, phonon Boltzmann transport with three-phonon scattering and randomly sampled four-phonon processes, after a fit of force constants to given forces (4 atoms, 3,249 three-phonon q-points): 2.2 min on 16 vCPUs (AMD EPYC).", "Together these used 16 vCPU-hours."]}}